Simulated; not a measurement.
{"formula": "HgZn2In2Cl6", "space_group": "P-1", "property": "Bader charges", "method": {"name": "r²SCAN+rVV10, with Bader's analysis of the density", "program": "our DFT code", "known_error": "In our tests on over 100 crystals, our DFT code's and VASP's mean charges of an element differed by 0.01 e in the median, and by about 0.3 e at most, in perchlorates, where our DFT code's match a calculation with all the electrons."}, "notes": ["A Bader charge is not an oxidation state: in a salt it's usually smaller, and in an alloy it also counts how the atoms share the space.", "Our own script averages the atoms' charges, and gives any maximum of the density on a bond between two like atoms of a non-metal or metalloid to those atoms.", "The values leave out spin–orbit coupling.", "The remaining notes are on the crystal's structure and ground state.", "The gap of a halide in r²SCAN+rVV10 is typically 25 to 35% too narrow, by our tests."], "caution": "The crystal's structure or ground state is in some doubt; see the notes after the results.", "values": {"mean_charges_e": {"Hg": 0.0, "Zn": 1.18, "In": 0.79, "Cl": -0.65}, "mean_basin_volumes_Å3": {"Hg": 37.6, "Zn": 12.1, "In": 27.4, "Cl": 29.3}}, "structure": {"cell": {"a": 6.805, "b": 6.085, "c": 7.13, "alpha": 86.01, "beta": 85.59, "gamma": 94.65}, "sites": [["Hg", "1a", 0, 0, 0], ["Zn", "2i", 0.4318, 0.5973, 0.1996], ["In", "2i", -0.1765, 0.1213, 0.3913], ["Cl", "2i", 0.2735, 0.5153, 0.9259], ["Cl", "2i", 0.4439, 0.9591, 0.2454], ["Cl", "2i", 0.2526, 0.4218, 0.4481]], "relaxed_in": "r²SCAN+rVV10", "starting_structure": "a calculated one from the Alexandria database"}, "ground_state": {"method": "r²SCAN+rVV10", "program": "our DFT code", "energy_above_hull_meV_per_atom": 40, "magnetic_order": "none"}, "notes_on_the_results": {"notes": ["The remaining notes are on the crystal's structure and ground state.", "The crystal's relaxation moved far from the starting structure."]}, "run_times": {"this_property": ["Our DFT code, r²SCAN+rVV10 single point with Bader charges (11 atoms, 144 k-points): 24 s on 16 vCPUs (Intel Xeon)."]}}